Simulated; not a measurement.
{"fragment": "HBr", "formula": "HBr", "face": "Al₃Sc(111)", "about": "Part of a network of reactions for the thermal atomic layer deposition of Al3Sc on itself. The slab was cut from the crystal at rev-vdW-DF2's lattice (a = 4.094 Å), and is 7.3 Å thick, with its lowest 50% of atoms held and Al and Sc outermost. In rev-vdW-DF2 it had the lowest surface energy of 9 endings of 5 low-index faces that aren't polar, each in its smallest cell, at chemical potentials midway between those of the film's equilibria with its two neighbouring solids. In rev-vdW-DF2's tests of this slab with Cl, CO and an adatom, a finer k-mesh than the energies' moved an energy of adsorption by up to 0.03 eV (2.3%), a wider cell (where the site was the same) by 0.04 eV (2.8%), and more held layers by 0.11 eV (7.6%), where the percentages are of those energies' mean size.", "method": "Plane-wave PAW DFT. rev-vdW-DF2 made the structures and vibrations, from starts that learned potentials proposed, and r²SCAN+rVV10, optB88-vdW and RPBE are single points on those structures. optB88-vdW is close kin to rev-vdW-DF2, so their agreement shows little, and RPBE has no dispersion, so it binds large fragments too weakly. A star marks what is adsorbed. Each fragment is alone in its cell on a clean face, where a film that grows is crowded and rough. Energies are electronic, with no zero-point energy unless they say so. The slab is Al48Sc16, with its lowest 32 atoms held, in a cell of 1.16 nm² by 25 Å, with a dipole correction. Its k-mesh is 2×2 shifted for structures and 3×3 shifted for energies, which are extrapolated from a Gaussian smearing of 0.2 eV. Each energy had a search for lower electronic states. rev-vdW-DF2's also tested for a magnet, and the other methods have spin only where it found one. Free molecules and solids were relaxed in rev-vdW-DF2 too, in cells and meshes of their own, and each method has one cutoff for them and the slab. Atoms count as bonded within 1.22 times the sum of their covalent radii plus 0.1 Å, and hollows of different stacking aren't told apart. Wavenumbers are with the slab held still, so by the reduced mass the stretch of a bond to one of its atoms is too low, by up to about half where that atom is much the lighter.", "search": "The learned potential PET-MAD relaxed 32 starts, which were made by docking it at random sites. It then tried 16 changes to the lowest. Another learned potential relaxed 48 more starts. DFT relaxed 3 of the proposed structures.", "known_errors": ["Against 9 binding energies of H, O and small molecules on Ru, Rh and Ir, derived from measurements, the mean absolute error was 0.33 eV (29% of the mean size) in rev-vdW-DF2, 0.49 (43%) in r²SCAN+rVV10, 0.33 (29%) in optB88-vdW and 0.29 (25%) in RPBE. In rev-vdW-DF2, all of them were too strong. RPBE's error is mostly that of NH₃ and two alkanes, which it binds too weakly or not at all. In rev-vdW-DF2, 7 differences between them of over 0.2 eV (0.61 on average) were 25% off, and 100% had the right sign. So rev-vdW-DF2 missed our pass mark (0.2 eV and 25%, with differences under 50% off and 85% right in sign). Trends between faces are barely tested. No measured case had a halogen, a precursor or a large ligand, or was on Mo or a compound.", "A random 75 early fragments were searched again, about three times as hard and from another seed. In rev-vdW-DF2 that found a state over 0.1 eV lower (3% of a mean formation energy) in 6 of them, by at most 0.8 eV. The larger ones among them had had about 50 to 65 starts on PET-MAD, where later ones have 112."], "first_starts_that_became_something_else_on_PET-MAD": {"Br* + H*": 22}, "adsorption_energy_eV": {"reaction": "HBr(g) → HBr*", "rev-vdW-DF2": -0.41, "r²SCAN+rVV10": -0.42, "optB88-vdW": -0.43, "RPBE": -0.03, "range": "0.40 eV, 124% of their mean size (0.02 eV without RPBE)", "signs": "too near zero to tell"}, "desorption": {"about": "Whole, by detailed balance with an ideal gas, assuming that every collision sticks with no barrier, on 15 sites a nm². It may react sooner. The adsorbate's atoms vibrate harmonically on a rigid slab, with imaginary modes and those under 50 cm⁻¹ raised to that, which understates the entropy of what is loosely bound.", "°C": [200, 300, 400], "rev-vdW-DF2_zero_point_change_on_adsorbing_eV": 0.03, "free_energy_of_adsorption_at_10_Pa_eV": {"rev-vdW-DF2": [0.59, 0.79, 0.99], "r²SCAN+rVV10": [0.58, 0.78, 0.98], "optB88-vdW": [0.57, 0.77, 0.97]}, "log10_rate_constant_per_s": {"rev-vdW-DF2": [10.3, 10.9, 11.3], "r²SCAN+rVV10": [10.1, 10.8, 11.2], "optB88-vdW": [10.0, 10.7, 11.1], "range": [0.3, 0.2, 0.2]}, "unbound_at_this_structure_or_too_weakly_bound_for_a_rate_in": ["RPBE"]}, "in_rev-vdW-DF2": {"bonded": "Br to 1 Sc", "bonds_to_the_slab_Å": {"Br1–Sc(s)": [2.93]}, "own_bonds_Å": {"Br1–H2": 1.45}, "bader_charge_e": -0.06, "bader_charges_e": {"Br1": -0.18, "H2": 0.12}, "work_function_eV": {"clean": 4.43, "with_it": 4.09}, "d_band_centre_of_the_bonded_atoms_when_clean_eV": 1.95, "largest_move_of_a_slab_atom_Å": 0.09, "wavenumbers_cm-1": "24 31 72 102 359 2330", "structure_Å": "Br1 0.00 0.00 2.80; H2 -0.91 -0.97 3.37; Sc(s) -0.18 -0.22 -0.11"}, "doubts": ["Some of these results are doubtful; see the notes after them."], "notes_on_the_results": {"doubts": ["In DFT 1 of its 3 starts didn't stay whole, and the lowest of those became Br* + H*, so this minimum may be a high and short-lived one, whose energy is no guide to how strongly the face binds it."]}, "run_times": ["a search for a fragment's poses with the learned potential PET-MAD (66 atoms): 178 s on 16 vCPUs (AMD EPYC).", "relaxations with a learned potential, and not DFT (66 atoms): 4 s on one shared H100.", "rev-vdW-DF2 relaxation of a slab, 4 runs (64 to 66 atoms): 17 to 143 s each on 16 vCPUs (AMD EPYC).", "rev-vdW-DF2 single point on a slab, with a search for lower electronic states, 3 runs (64 to 66 atoms): 14 to 241 s each on 16 vCPUs (AMD EPYC).", "r²SCAN+rVV10 single point on a slab, with a search for lower electronic states, 2 runs (64 to 66 atoms): 59 to 118 s each on 16 vCPUs (AMD EPYC).", "optB88-vdW single point on a slab, with a search for lower electronic states, 2 runs (64 to 66 atoms): 23 to 30 s each on 16 vCPUs (AMD EPYC).", "RPBE single point on a slab, with a search for lower electronic states, 2 runs (64 to 66 atoms): 12 to 22 s each on 16 vCPUs (AMD EPYC).", "rev-vdW-DF2 force constants of an adsorbate by finite differences in the DFT code (66 atoms): 100 s on 16 vCPUs (AMD EPYC)."]}